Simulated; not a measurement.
{"formula": "Mg3Pd4Pt3P2", "space_group": "Cmmm", "property": "optical response and colour of a metal", "method": {"name": "r²SCAN", "program": "dft", "known_error": "In our tests on 21 metals, its reflectance near 633 nm missed the measured one by 4 percentage points in the median, but by 19 to 28 in copper, TiN and AuAl₂, and in an earlier test by 38 in VN."}, "notes": ["The spectrum is that of independent particles, without local fields or spin–orbit coupling. The free electrons' damping isn't calculated, but taken as 0.1 eV. The transitions between bands are smeared by 0.1 eV, and their lifetimes, which would smooth peaks and dips, are left out.", "A reflectance is a flat surface's at normal incidence, and the colour is that of its mirror reflection in daylight. They and ε are means over polarisations. The film is free-standing and has that mean ε, and the sunlight is AM1.5G. The sphere is far smaller than the wavelength, and a value for a range is a mean over photon energy.", "The lowest plasmon is taken as the first energy at which ε₁ rises through zero with an ε₂ under 2, or under 5 if that zero is sharp. The strongest peak of energy loss can lie far higher. Over 8 eV ε₁ often grazes zero, so the plasmon can be many eV wide, and another zero could have counted. Its energy hasn't been tested against measurement."], "values": {"unscreened_plasma_energy_of_free_electrons_eV": 4.25, "least_unscreened_plasma_energy_over_polarisations_eV": 3.89, "polarisation_of_plasmon_and_onset": "along b", "lowest_plasmon_eV": 14.43, "interband_onset_eV": null, "reflectance_percent": {"450 nm": 57, "550 nm": 60, "633 nm": 64, "650 nm": 63}, "permittivity_at_633_nm": {"ε1": -8.3, "ε2": 23}, "interband_ε2": {"0.5 eV": 53, "0.75 eV": 37, "1 eV": 37, "1.25 eV": 28, "1.5 eV": 29, "2 eV": 22, "3 eV": 10, "5 eV": 4.9}, "plasmonic_quality_−ε1/ε2_at_633_nm": 0.36, "colour_CIELAB": {"L*": 82, "a*": 2, "b*": 4, "C*": 4}, "sunlight_absorbed_by_an_opaque_piece_percent": 38, "daylight_through_a_10_nm_film_percent": 24, "width_of_hyperbolic_range_eV": 0.0, "absorption_of_a_small_sphere_in_water_um2_per_um3": {"400 to 700 nm": 18, "700 to 1350 nm": 4.7}, "mean_interband_ε2_from_800_to_2500_nm": 35}, "structure": {"cell": {"a": 3.856, "b": 26.685, "c": 3.935}, "sites": [["Mg", "2a", 0, 0, 0], ["Mg", "4i", 0, 0.206, 0], ["Pd", "4i", 0, 0.3675, 0], ["Pd", "4j", 0, 0.2872, 0.5], ["Pt", "2c", 0.5, 0, 0.5], ["Pt", "4j", 0, 0.1331, 0.5], ["P", "4j", 0, 0.4148, 0.5]], "relaxed_in": "r²SCAN", "starting_structure": "a calculated one from the Alexandria database"}, "ground_state": {"method": "r²SCAN", "program": "dft", "energy_above_hull_meV_per_atom": 81, "magnetic_order": "none"}, "notes_on_the_results": {"notes": ["The free electrons' plasma energy is 4.25 eV (3.9 along a, 4.4 along b and 4.4 along c). The plasmon is given for light polarised along b, where the crystal conducts best. That polarisation's ε₁ first rises through zero at 5.63 eV, but with an ε₂ of 3.8 that is too damped to count as a plasmon. With such a loss a zero counts only if its width is under a fifth of its energy, and this one's width is 2.24 eV. The lowest zero that is sharp, or has little loss, is the plasmon at 14.43 eV.", "For light polarised along b, the ε₂ of the transitions between bands is already over 1 at 0.3 eV, the lowest energy that is looked at, so no onset is given. A clear window, in which it stays under 1 just above the plasmon, is looked for only where the plasmon lies under 5 eV.", "The absorption of a small sphere of it in water has no strong, clear peak between 0.5 and 5 eV, but rises to 94 μm² per μm³ by 5 eV. The sphere's plasmon needs ε₁ near −3.5 and a small ε₂.", "From 5.63 eV to 6.52 eV, ε₁ is negative for one polarisation and positive for another, and that is the widest of several such stretches. But to count as hyperbolic it has to be larger in size than ε₂ in both, and no such range is 0.05 eV wide. Within that stretch it comes nearest at 5.87 eV, where ε is −0.42 + 3.6i along a, 0.45 + 4.0i along b and −0.21 + 3.3i along c.", "The remaining notes are on the crystal's structure and ground state.", "The crystal's relaxation began in space group Amm2 with 12 atoms in the primitive cell, and ended within 0.03 Å of the higher symmetry of space group Cmmm."]}, "run_times": {"this_property": ["r²SCAN single point with independent-particle optics (12 atoms, 432 k-points, 181 bands, k·p interpolation between the k-points): 6.2 min on 4 vCPUs (Intel Xeon)."]}}